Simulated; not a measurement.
{"material": "amorphous Sn₆₉Ga₂₅In₆ oxide", "family": "amorphous oxide semiconductors", "design": {"base": "Sn", "second": "Ga", "second_percent": 25, "third": "In", "third_percent": 6, "fourth": null, "fourth_percent": 0}, "nominal_atomic_percent": {"Ga": 8.79, "In": 2.11, "O": 64.85, "Sn": 24.25}, "method": "One cell of this glass, which learned potentials quenched from the melt and DFT then relaxed. One cell's values scatter about the glass's. Springs kept the hot anions from pairing. So fast a quench leaves more disorder than a real glass has, and the composition may really crystallise or unmix. VASP then calculated the cells in r²SCAN+rVV10 at one k-point, without spin. A cell counts as relaxed if no force is over 0.15 eV/Å. A learned potential proposes how the ions follow a strain or a field, and directions in which it slides are pinned. That can leave one cell's modulus a fifth too high. The moduli are Voigt's averages, an upper bound. Neighbours are counted within 1.32 times the cation's usual distance to its three nearest anions, and their means are over the cations. The mean bond length averages each kind of bond's median. The formation energy is from the elements' crystals and molecules, whose runs had their own cutoff and k-meshes, with no correction. The electrons' responses are plain r²SCAN's. The spectrum is of independent electrons on a finer mesh, with the empty bands raised by HSE06's shift. Tauc's line is fitted where α is 30,000 to 200,000 per cm, and no gap is given where it ends well below the cells' lowest transitions. The index is at 633 nm, from ε∞ in a finite field, with that spectrum's dispersion.", "check_against_measurements": {"summary": "Against measurements on dense films and bulk glasses of oxides and oxynitrides, this method's mean error, and its root-mean-square error in a change, were: density 1% low and 5% (45 cases); Young's modulus 18% low and 21% (29 cases); index 1% high and 3% (34 cases); dielectric constant κ 3% low and 37% (76 cases); Tauc gap 13% low and 23% (31 cases, and 1 with no value). Over amorphous materials of all sorts, they were 1% high and 2% for 50 bond lengths, and 1% high and 13% for 53 coordination numbers. No formation energy or thermal conductivity was compared.", "properties": {"density": {"bar": "met", "least_change_taken_as_resolved": "12%"}, "Young's modulus": {"bar": "missed, with an error in a change of 21% (23% among films), against a bar of 11% and 64% for predicting no change", "least_change_taken_as_resolved": "26%"}, "refractive index": {"bar": "missed, with an error in a change of 4.1% among films, against a bar of 3.5% and 19% for predicting no change", "least_change_taken_as_resolved": "7%"}, "dielectric constant κ": {"bar": "missed, with an error in a change of 37% (45% among films), against a bar of 15% and 90% for predicting no change", "least_change_taken_as_resolved": "57%"}, "mean bond length": {"bar": "missed, with an error in a change of 2.7% among films, against a bar of 2% and 22% for predicting no change", "least_change_taken_as_resolved": "4%"}, "mean coordination number": {"bar": "missed, with an error in a change of 13% (15% among films), against a bar of 10% and 69% for predicting no change", "least_change_taken_as_resolved": "17%"}}}, "atoms_in_the_cell": {"Ga": 9, "In": 3, "O": 66, "Sn": 24}, "density_g_per_cm3": 6.282, "youngs_modulus_gpa": 133.295, "mean_coordination": 5.667, "mean_bond_length_angstrom": 2.037, "formation_energy_ev_per_atom": -1.806, "bulk_modulus_gpa": 112.894, "shear_modulus_gpa": 51.141, "failures": [], "structure_from_the_learned_potential": {"cubic_cell_side_angstrom": 10.9, "positions_angstrom": {"Ga": [[9.882, 8.529, 10.131], [4.652, 7.1, 5.329], [3.123, 1.422, 7.716], [5.428, 4.888, 1.506], [6.46, 4.933, 6.793], [2.354, 3.32, 1.978], [6.692, 8.283, 7.905], [6.603, 3.237, 4.024], [8.975, 6.492, 7.954]], "In": [[1.999, 8.681, 7.48], [7.875, 10.898, 10.702], [0.842, 0.459, 2.141]], "O": [[8.236, 8.868, 0.461], [10.597, 6.649, 7.126], [4.172, 1.324, 10.277], [2.298, 9.579, 2.13], [8.81, 1.178, 1.537], [3.628, 1.646, 2.296], [7.69, 1.917, 4.772], [10.868, 2.867, 5.841], [3.698, 3.267, 7.832], [2.511, 6.93, 0.61], [8.215, 1.325, 7.669], [9.203, 7.517, 4.168], [2.376, 3.94, 0.091], [1.167, 7.468, 3.504], [10.314, 1.938, 9.278], [0.83, 2.358, 1.254], [7.435, 4.609, 5.258], [8.99, 4.053, 2.896], [5.515, 8.484, 6.503], [7.233, 6.403, 7.481], [7.489, 2.127, 10.372], [2.412, 1.366, 6.07], [6.238, 4.853, 3.143], [4.739, 5.54, 6.341], [3.688, 4.673, 2.318], [6.691, 3.334, 7.68], [4.346, 5.189, 9.332], [9.267, 4.51, 7.869], [3.026, 7.128, 8.443], [2.792, 10.476, 8.363], [1.85, 5.404, 6.102], [7.08, 10.589, 6.106], [3.72, 9.012, 10.412], [3.812, 7.351, 3.53], [10.15, 10.14, 2.823], [7.525, 9.863, 3.295], [5.153, 2.359, 5.047], [5.363, 6.646, 0.894], [6.073, 7.494, 9.524], [1.087, 10.717, 0.174], [9.59, 10.86, 5.331], [1.759, 0.075, 4.106], [5.072, 3.387, 0.468], [4.399, 10.328, 4.29], [6.61, 9.979, 8.895], [10.525, 1.664, 3.637], [1.02, 4.807, 2.428], [9.496, 10.275, 9.415], [8.987, 6.932, 9.755], [4.924, 0.865, 7.672], [9.61, 3.928, 10.637], [6.353, 7.391, 4.387], [6.654, 2.37, 2.308], [10.352, 5.224, 4.966], [5.899, 10.692, 0.48], [8.146, 6.841, 1.992], [10.736, 8.187, 0.876], [1.207, 4.511, 8.617], [0.133, 0.012, 7.325], [2.004, 2.842, 3.809], [0.78, 8.81, 9.334], [0.775, 8.905, 5.746], [8.534, 8.522, 7.454], [7.193, 4.828, 0.492], [1.897, 1.881, 9.122], [3.151, 8.146, 5.791]], "Sn": [[2.464, 6.223, 2.534], [9.199, 8.529, 2.295], [0.643, 0.252, 9.221], [0.044, 7.163, 5.162], [8.717, 0.618, 3.548], [8.304, 3.196, 1.145], [3.12, 5.26, 7.614], [8.963, 10.422, 7.212], [4.752, 10.489, 9.42], [3.458, 1.418, 4.321], [1.767, 8.814, 0.363], [4.174, 7.03, 10.177], [6.474, 1.578, 6.562], [7.801, 5.98, 3.809], [0.466, 0.924, 5.505], [5.25, 1.505, 1.161], [6.206, 9.406, 4.778], [10.873, 3.674, 3.765], [7.325, 6.838, 0.114], [3.845, 3.284, 9.829], [2.578, 9.016, 4.063], [8.54, 2.94, 8.872], [0.615, 3.278, 10.245], [0.159, 4.571, 6.891]]}}, "structure_relaxed_by_dft": {"cubic_cell_side_angstrom": 10.883, "positions_angstrom": {"Ga": [[9.868, 8.503, 10.119], [4.638, 7.091, 5.317], [3.107, 1.413, 7.707], [5.418, 4.888, 1.508], [6.428, 4.914, 6.79], [2.36, 3.325, 1.965], [6.674, 8.267, 7.886], [6.583, 3.229, 4.026], [8.952, 6.481, 7.948]], "In": [[1.973, 8.664, 7.476], [7.858, 10.875, 10.685], [0.846, 0.468, 2.127]], "O": [[8.215, 8.848, 0.472], [10.583, 6.626, 7.127], [4.165, 1.314, 10.264], [2.334, 9.57, 2.1], [8.814, 1.181, 1.522], [3.622, 1.648, 2.293], [7.678, 1.905, 4.771], [10.85, 2.859, 5.836], [3.689, 3.262, 7.806], [2.515, 6.914, 0.611], [8.206, 1.312, 7.657], [9.193, 7.521, 4.179], [2.388, 3.945, 0.08], [1.183, 7.48, 3.521], [10.284, 1.946, 9.277], [0.826, 2.365, 1.241], [7.428, 4.585, 5.264], [8.98, 4.054, 2.899], [5.489, 8.47, 6.481], [7.206, 6.394, 7.458], [7.461, 2.121, 10.358], [2.403, 1.368, 6.055], [6.242, 4.847, 3.137], [4.712, 5.52, 6.316], [3.686, 4.674, 2.335], [6.662, 3.315, 7.686], [4.36, 5.178, 9.312], [9.236, 4.497, 7.853], [3.02, 7.112, 8.42], [2.782, 10.455, 8.346], [1.841, 5.387, 6.072], [7.072, 10.553, 6.093], [3.712, 8.993, 10.382], [3.834, 7.344, 3.508], [10.146, 10.131, 2.809], [7.528, 9.842, 3.277], [5.14, 2.348, 5.045], [5.352, 6.653, 0.906], [6.067, 7.485, 9.516], [1.099, 10.704, 0.172], [9.573, 10.84, 5.311], [1.76, 0.061, 4.094], [5.061, 3.376, 0.48], [4.412, 10.325, 4.265], [6.599, 9.964, 8.881], [10.513, 1.67, 3.626], [1.011, 4.818, 2.419], [9.484, 10.258, 9.409], [8.972, 6.902, 9.754], [4.921, 0.861, 7.662], [9.597, 3.941, 10.627], [6.366, 7.365, 4.378], [6.65, 2.351, 2.312], [10.331, 5.228, 4.946], [5.887, 10.66, 0.495], [8.159, 6.811, 1.995], [10.728, 8.172, 0.892], [1.198, 4.511, 8.599], [0.124, 0.049, 7.322], [2.004, 2.851, 3.807], [0.774, 8.777, 9.326], [0.7, 8.912, 5.807], [8.531, 8.5, 7.455], [7.176, 4.821, 0.471], [1.884, 1.885, 9.116], [3.109, 8.146, 5.765]], "Sn": [[2.462, 6.221, 2.535], [9.191, 8.515, 2.303], [0.622, 0.267, 9.218], [0.048, 7.171, 5.17], [8.706, 0.626, 3.532], [8.295, 3.199, 1.145], [3.102, 5.245, 7.598], [8.96, 10.397, 7.191], [4.737, 10.465, 9.393], [3.448, 1.425, 4.316], [1.767, 8.795, 0.35], [4.172, 7.015, 10.157], [6.469, 1.559, 6.552], [7.815, 5.954, 3.814], [0.464, 0.915, 5.49], [5.245, 1.495, 1.16], [6.208, 9.379, 4.751], [10.864, 3.674, 3.754], [7.313, 6.836, 0.132], [3.858, 3.276, 9.806], [2.617, 9.017, 4.02], [8.513, 2.93, 8.858], [0.617, 3.292, 10.229], [0.146, 4.564, 6.874]]}}, "run_times": ["melt and quench on the learned potential PET-MAD-S 1.6 (with VASP's single points, to correct its pressure), 6 runs (97 to 102 atoms): 2,468 to 3,728 s each on 16 vCPUs (AMD EPYC, Intel Xeon).", "r²SCAN+rVV10 relaxation in VASP, 6 runs (97 to 102 atoms): 698 to 1,508 s each on 16 vCPUs (AMD EPYC).", "r²SCAN response to a field in VASP, 4 runs (97 to 102 atoms): 1,932 to 3,367 s each on 16 vCPUs (AMD EPYC).", "r²SCAN+rVV10 force constants in VASP, 4 runs (97 to 102 atoms): 1,760 to 2,456 s each on 16 vCPUs (AMD EPYC).", "r²SCAN+rVV10 elastic constants in VASP, 6 runs (97 to 102 atoms): 2,094 to 5,339 s each on 16 vCPUs (AMD EPYC, Intel Xeon).", "HSE06 levels in VASP, 4 runs (97 to 102 atoms): 261 to 433 s each on 16 vCPUs (AMD EPYC).", "r²SCAN optical spectrum in VASP, 4 runs (97 to 102 atoms): 1,873 to 3,138 s each on 16 vCPUs (AMD EPYC)."]}